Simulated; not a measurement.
{"formula": "Mg2(O2)F5", "space_group": "Cmmm", "property": "phonon spectrum", "method": {"name": "harmonic phonons by finite displacements in r²SCAN", "program": "Our DFT code for the forces and phonopy 4.13 for the interpolation, with our own scripts for the force constants and sums", "known_error": "In our tests of r²SCAN, 11 of 136 crystals with a measured structure had an imaginary mode, and in 7 crystals whose lowest mode was at 20i to 73i cm⁻¹, VASP's lay within 9 cm⁻¹ of it."}, "notes": ["The force constants are from frozen waves at 6 distinct wavevectors, on a superlattice that is at least 7 Å across.", "The LO–TO splitting is from Born charges and ε∞ found by perturbation theory in our DFT code with PBEsol, on the crystal as relaxed in PBEsol, so the longitudinal modes and the highest frequency are less sure than the rest.", "The zone's boundary is listed only where a wave doubles the cell.", "The dispersion's lines are in the reciprocal axes of the conventional cell, and run from Γ up to the wave that doubles the primitive cell. A point with * is interpolated, which is least sure for the lowest branches, and can make a real mode imaginary. At ζ = 0 the longitudinal modes have their shift for that direction. On a superlattice under 10 Å across, a low mode with * can be off by half or more, as one was in our test of HfVGe.", "A negative frequency is an imaginary one.", "Wavevectors q are in the reciprocal axes of the conventional cell. After ≡ comes the shortest equivalent one.", "The remaining notes are on the crystal's structure and ground state.", "r²SCAN can choose the wrong magnetic order, or give one to a crystal that really has none."], "caution": "Some of these results are doubtful; see the notes after them.", "values": {"has_imaginary_modes": true, "most_imaginary_frequency_cm-1": -64, "most_imaginary_at": "q = (1/2, 1/2, 1/2)", "highest_frequency_cm-1": 1792, "optical_frequencies_at_gamma_cm-1": [96, 114, 151, 158, 163, 166, 192, 203, 212, 217, 232, 232, 280, 286, 351, 358, 358, 435, 442, 447, 449, 501, 518, 1792], "frequencies_at_zone_boundary_cm-1": {"q = (1/2, 1/2, 1/2)": [-64, 124, 128, 147, 156, 160, 176, 178, 197, 220, 253, 269, 282, 282, 297, 304, 334, 348, 356, 365, 379, 405, 435, 466, 482, 541, 1767], "q = (1, 0, 0) ≡ (0, 1, 0)": [18, 70, 71, 108, 128, 155, 160, 187, 188, 192, 197, 208, 210, 240, 255, 278, 290, 304, 356, 366, 445, 447, 447, 501, 511, 557, 1792], "q = (1/2, 1/2, 0)": [23, 111, 132, 133, 156, 163, 172, 177, 193, 227, 235, 235, 239, 256, 257, 276, 301, 342, 358, 413, 442, 445, 450, 464, 472, 535, 1771], "q = (0, 0, 1/2)": [80, 103, 106, 128, 133, 147, 158, 174, 180, 192, 197, 205, 225, 268, 296, 309, 322, 351, 358, 403, 417, 430, 446, 452, 500, 525, 1781], "q = (1, 0, 1/2) ≡ (0, 1, 1/2)": [102, 123, 128, 135, 142, 150, 152, 156, 158, 206, 207, 228, 246, 273, 273, 279, 344, 357, 372, 374, 386, 390, 446, 454, 500, 560, 1780]}, "dispersion_cm-1": {"(ζ, 0, 0)": {"ζ = 0": [0, 0, 0, 96, 114, 152, 163, 166, 183, 192, 203, 212, 217, 232, 280, 286, 322, 351, 358, 358, 435, 442, 449, 501, 507, 518, 1792], "ζ = 1/2*": [23, 117, 123, 139, 151, 168, 168, 182, 190, 228, 234, 235, 242, 243, 257, 294, 295, 345, 358, 401, 442, 445, 457, 464, 473, 534, 1771], "ζ = 1": [18, 70, 71, 108, 128, 155, 160, 187, 188, 192, 197, 208, 210, 240, 255, 278, 290, 304, 356, 366, 445, 447, 447, 501, 511, 557, 1792]}, "(0, ζ, 0)": {"ζ = 0": [0, 0, 0, 96, 114, 151, 158, 166, 181, 192, 212, 217, 229, 232, 232, 280, 286, 358, 358, 415, 435, 442, 447, 449, 501, 564, 1792], "ζ = 1/2*": [16, 37, 89, 92, 110, 153, 163, 168, 181, 190, 212, 212, 218, 232, 244, 283, 286, 345, 357, 369, 443, 447, 448, 484, 501, 562, 1792], "ζ = 1": [18, 70, 71, 108, 128, 155, 160, 187, 188, 192, 197, 208, 210, 240, 255, 278, 290, 304, 356, 366, 445, 447, 447, 501, 511, 557, 1792]}, "(0, 0, ζ)": {"ζ = 0": [0, 0, 0, 96, 114, 151, 158, 163, 166, 195, 203, 212, 217, 232, 232, 280, 343, 351, 358, 358, 435, 442, 447, 501, 518, 539, 1792], "ζ = 1/4*": [56, 66, 99, 131, 134, 144, 147, 164, 168, 192, 204, 210, 221, 252, 273, 275, 338, 354, 358, 364, 427, 430, 446, 500, 512, 523, 1787], "ζ = 1/2": [80, 103, 106, 128, 133, 147, 158, 174, 180, 192, 197, 205, 225, 268, 296, 309, 322, 351, 358, 403, 417, 430, 446, 452, 500, 525, 1781]}}, "density_of_states": {"bin_width_cm-1": 100, "percent_of_modes": [5, 30, 23, 17, 15, 6, 0, 0, 0, 0, 0, 0, 0, 0, 0, 0, 0, 4], "percent_imaginary": 0.7}, "mean_frequency_cm-1": null, "zero_point_energy_meV_per_atom": null, "vibrational_entropy_J_per_K_mol_atoms": null, "isochoric_heat_capacity_J_per_K_mol_atoms": null}, "structure": {"cell": {"a": 3.917, "b": 12.561, "c": 4.015}, "sites": [["Mg", "4i", 0, 0.1541, 0], ["O", "4j", 0, 0.4545, 0.5], ["F", "2a", 0, 0, 0], ["F", "4i", 0, 0.3164, 0], ["F", "4j", 0, 0.145, 0.5]], "relaxed_in": "r²SCAN", "starting_structure": "a calculated one from the Alexandria database"}, "ground_state": {"method": "r²SCAN", "program": "our DFT code", "energy_above_hull_meV_per_atom": 50, "magnetic_order": "ferromagnetic", "kind_of_order_is_decided_in_this_method": false}, "notes_on_the_results": {"notes": ["There are imaginary modes at 1 of the 6 wavevectors that were calculated. The lowest calculated mode is 64i cm⁻¹ at q = (1/2, 1/2, 1/2). It has 71% of its kinetic energy on O and 29% on F. O moves furthest. So the crystal would distort at 0 K, unless zero-point motion prevents it. Heat can make such a structure stable, which harmonic phonons can't show.", "The optical frequencies at Γ are without the shift of the longitudinal modes, which takes none above the highest.", "The sums over the modes don't count as values, since they need every mode to be real. With every imaginary mode, which is 0.7% of all, taken as a real one of the same size, the sums over the zone give a mean frequency of 331 cm⁻¹, a zero-point energy of 61.5 meV per atom, and at 298 K an entropy of 22.6 and a heat capacity of 20.4 J/(K·mol of atoms). The lowest gap in the spectrum runs from 564 to 1767 cm⁻¹.", "The forces are those of its calculated ferromagnetic order at 0 K.", "The remaining notes are on the crystal's structure and ground state.", "The crystal's relaxation began in space group C2/m with 9 atoms in the primitive cell, and ended within 0.03 Å of the higher symmetry of space group Cmmm.", "The magnetic order is undecided, since the lowest states are too close to rank with confidence.", "Where a spin is spread over several atoms, as here, the gap in r²SCAN was typically about half of HSE06's in our tests."]}, "run_times": {"this_property": ["Our DFT code, r²SCAN single point, 46 runs (spin-polarised): from 15 s (9 atoms, 512 k-points) to 94 s (18 atoms, 256 k-points) on 16 vCPUs, summing to 29 min.", "Our DFT code, PBEsol single point (9 atoms, 100 k-points, spin-polarised): 6 s on 4 vCPUs (Intel Xeon).", "Our DFT code, PBEsol relaxation, 2 runs (9 atoms, spin-polarised): 7 s (200 k-points, 7 steps) and 10 s (405 k-points, 2 steps) on 16 vCPUs (Intel Xeon).", "Our DFT code, PBEsol single point with band energies (9 atoms, 405 k-points, bands at 359 k-points, spin-polarised): 9 s on 16 vCPUs (Intel Xeon).", "Our DFT code, PBEsol single point with band energies (9 atoms, 405 k-points, bands at 44 k-points, spin-polarised): 25 s on 4 vCPUs (Intel Xeon).", "Our DFT code, PBEsol DFPT permittivity and Born charges with their ground state (9 atoms, 405 k-points, further k-points of its own for the field's response, spin-polarised): 31 s on 16 vCPUs (Intel Xeon).", "phonopy, phonon spectrum and thermal properties from given force constants (9 atoms): 3 s on 4 vCPUs (Intel Xeon).", "phonopy, phonon density of states from given force constants (9 atoms): 2 s on 4 vCPUs (Intel Xeon).", "phonopy, phonon dispersion from given force constants (9 atoms): 1 s on 4 vCPUs (Intel Xeon).", "Together these used 8.0 vCPU-hours."]}}